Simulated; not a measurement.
{"formula": "CeMgCl6", "space_group": "C2/m", "property": "electric field gradients and quadrupole couplings", "method": {"name": "r²SCAN+rVV10", "program": "dft", "known_error": "In our tests on 74 crystals, 83 quadrupole couplings of various elements lay typically 10% from the measured ones, and within 25% four times in five, though small ones can be far off."}, "notes": ["The gradients are for atoms at rest. Vzz is the tensor's principal value of largest size. A coupling is the size of eQVzz/h, for the isotope's tabulated quadrupole moment Q (Stone, IAEA, INDC(NDS)-0833, 2021). A site's number counts its element's sites in the structure's order.", "Spin–orbit coupling is left out, which can move the gradients at and beside Ce. In our tests it moved some heavy elements' by next to nothing, and Bi's in Bi₂Se₃ by over half.", "The remaining notes are on the crystal's structure and ground state.", "The gap of a halide in r²SCAN+rVV10 is typically 25 to 35% too narrow, by our tests."], "structure": {"cell": {"a": 6.381, "b": 10.874, "c": 6.374, "beta": 107.08}, "sites": [["Ce", "2a", 0, 0, 0], ["Mg", "2d", 0, 0.5, 0.5], ["Cl", "4i", 0.2516, 0, 0.7431], ["Cl", "8j", 0.2346, 0.3408, 0.7388]], "relaxed_in": "r²SCAN+rVV10", "starting_structure": "a calculated one from the Alexandria database"}, "values": {"sites": {"Ce": {"Vzz_1e21_V_per_m2": 8.7, "asymmetry": 0.78}, "Mg": {"Vzz_1e21_V_per_m2": 0.62, "asymmetry": 0.18, "isotope": "25Mg", "quadrupole_coupling_size_MHz": 2.97, "highest_NQR_line_MHz": 0.886}, "Cl1": {"Vzz_1e21_V_per_m2": 8.01, "asymmetry": 0.05, "Vzz_axis": "along its bonds to Ce and Mg", "isotope": "35Cl", "quadrupole_coupling_size_MHz": 15.8, "highest_NQR_line_MHz": 7.92}, "Cl2": {"Vzz_1e21_V_per_m2": -5.28, "asymmetry": 0.25, "Vzz_axis": "at 89° to its shortest bond (to Mg)", "isotope": "35Cl", "quadrupole_coupling_size_MHz": 10.4, "highest_NQR_line_MHz": 5.27}}}, "ground_state": {"method": "r²SCAN+rVV10", "program": "dft", "energy_above_hull_meV_per_atom": 53, "magnetic_order": "none"}, "notes_on_the_results": {"notes": ["By Löwdin's projections, Cl1's p orbital along the axis of Vzz holds 1.74 electrons, and the two across it 1.86 each on average; Cl2's p orbital along the axis of Vzz holds 1.87 electrons, and the two across it 1.79 each on average. These counts move charge from anions to cations, so they compare only between sites with like neighbours, and to about 0.03 electron. In our tests an imbalance of under 0.2 electron followed the gradient poorly."]}, "run_times": {"this_property": ["r²SCAN+rVV10 single point with electric field gradients (8 atoms, 192 k-points): 76 s on 4 vCPUs (Intel Xeon).", "r²SCAN+rVV10 single point (8 atoms, 192 k-points): 72 s on 4 vCPUs (Intel Xeon).", "Together these used 9.9 vCPU-minutes."]}}